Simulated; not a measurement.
{"formula": "MgCoZn11", "space_group": "C2/m", "property": "Bader charges", "method": {"name": "r²SCAN, with Bader's analysis of the density", "program": "our DFT code", "known_error": "In our tests on over 100 crystals, our DFT code's and VASP's mean charges of an element differed by 0.01 e in the median, and by about 0.3 e at most, in perchlorates, where our DFT code's match a calculation with all the electrons."}, "notes": ["Sites are numbered by element in the order of the structure's list, and are given only where an element's atoms differ by 0.05 e or more.", "A Bader charge is not an oxidation state: in a salt it's usually smaller, and in an alloy it also counts how the atoms share the space.", "Our own script averages the atoms' charges, and gives any maximum of the density on a bond between two like atoms of a non-metal or metalloid to those atoms.", "Electrons between the atoms, as in an electride, count as an atom's unless the density has a maximum there.", "The remaining notes are on the crystal's structure and ground state.", "r²SCAN puts the magnetic metals Cr, Fe and Co too low in energy beside many of their compounds, so one that has been made can seem unstable, most of all where that element is among its competing phases."], "caution": "The crystal's structure or ground state is in some doubt; see the notes after the results.", "structure": {"cell": {"a": 5.025, "b": 12.459, "c": 6.469, "beta": 111.61}, "sites": [["Mg", "2a", 0, 0, 0], ["Co", "2c", 0, 0, 0.5], ["Zn", "2d", 0, 0.5, 0.5], ["Zn", "4e", 0.25, 0.25, 0], ["Zn", "8j", 0.1199, 0.3933, 0.2177], ["Zn", "8j", 0.1588, 0.1691, 0.3558]], "relaxed_in": "r²SCAN", "starting_structure": "a calculated one from the Alexandria database"}, "values": {"mean_charges_e": {"Mg": 1.62, "Co": -0.42, "Zn": -0.11}, "charges_of_unlike_sites_e": {"Zn1": -0.08, "Zn2": -0.16, "Zn3": -0.15, "Zn4": -0.05}, "mean_basin_volumes_Å3": {"Mg": 6.8, "Co": 14.0, "Zn": 15.2}}, "ground_state": {"method": "r²SCAN", "program": "our DFT code", "energy_above_hull_meV_per_atom": 53, "magnetic_order": "antiferromagnetic"}, "notes_on_the_results": {"notes": ["The remaining notes are on the crystal's structure and ground state.", "Only some starts reach its moments, and DFT often gives such a metal moments that the real one lacks, so this one's may not be real."]}, "run_times": {"this_property": ["Our DFT code, r²SCAN single point with Bader charges (26 atoms, 240 k-points, spin-polarised): 2.5 min on 16 vCPUs (AMD EPYC)."]}}